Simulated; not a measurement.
{"material": "amorphous SiO₂/largely crystalline HfO₂ with an oxide layer of 75% Li and 25% Al", "family": "dipole layers between amorphous silica and largely crystalline hafnia", "design": {"dopant": "Al", "codopant": "Li", "share": 75}, "added_cations_1e14_per_cm2": {"Al": 1.81, "Li": 5.44}, "method": "Learned potentials made this structure. NEP89 quenched the two films, and PET-MAD relaxed them, and then, with every mass set to 25 u, melted the middle of the stack at 5000 K, held it at 3200 K for 4.5 ps, cooled it to 1400 K in 9 ps and then to 100 K, and relaxed it. r²SCAN at 500 eV (PAW, Γ point, dipole correction) then relaxed it for up to 12 steps, towards 0.12 eV/Å. Atoms tagged 0 stayed where the potentials put them, and those tagged 2 moved as one body. The undoped stacks' and crystalline oxides' values were calculated beforehand in the DFT code, with the same PAW files. A threshold shift is the vacuum step of a blank, which is the same stack with a layer of HfO₂, less this stack's.", "check_against_measurements": "This method missed its check: for six elements, differences between mean shifts were 0.32 V off, where 0.25 was allowed and predicting no change gives 0.44. That supports a large change's direction, and not its size. The other quantities are unchecked. Measured with Al alone, in other stacks: +40 mV for each 10¹⁴/cm² (Suarez-Segovia et al., IEEE Electron Device Letters), and +0.12 V for 0.56 nm of its oxide (Zheng et al., IEEE Transactions on Electron Devices, 2022). No measured shift was compared for Li.", "limits": "There is no silicon channel, gate metal or fixed charge, and the layer was put at the interface by hand. The potentials have no explicit long-range electrostatics. PET-MAD's energies favour large dipoles more than r²SCAN's do, so it probably exaggerates differences between layers. The slab's free faces can set its gap. The melt's height is fixed by an assumed volume for each oxide, which the added thickness mostly repeats.", "note": "This is one small glass. Its step scatters from glass to glass by 0.6 to 1.2 V, depending on the layer, so only the mean of many is a prediction. A state's shares are as the DFT code divides it among the atoms, and another division would give other shares.", "zero_of_the_shifts": "The blank only adds HfO₂ to HfO₂, which should shift nothing, yet its vacuum step lies 0.26 ± 0.05 V from that of the stack with no layer, for an unknown cause. So the zero of these shifts is unsure by about that much, and those from the blank were mostly more negative than the measured ones.", "threshold_shift_of_all_cells_V": {"mean": -0.633, "standard_error": 0.081, "cells": 126, "mean_from_the_stack_with_no_layer": -0.372}, "r2SCAN": {"vacuum_step_hafnia_less_silica_eV": -0.288, "slab_gap_eV": 4.273, "highest_filled_state_shares": {"O": 0.93, "Si": 0.05, "Hf": 0.0, "Al": 0.0, "Li": 0.02}, "lowest_empty_state_shares": {"O": 0.65, "Si": 0.21, "Hf": 0.1, "Al": 0.02, "Li": 0.03}, "threshold_shift_V": -0.988, "largest_force_left_eV_per_angstrom": 0.114, "dopants": {"Al": {"effective_coordination_number": 3.95, "oxygen_bond_angstrom": 1.764, "share_of_its_oxygens_on_Si": 0.71, "share_of_its_oxygens_on_Hf": 0.29}, "Li": {"effective_coordination_number": 3.34, "oxygen_bond_angstrom": 2.021, "share_of_its_oxygens_on_Si": 0.52, "share_of_its_oxygens_on_Hf": 0.7}}, "Si_O_Si_bridges": 41, "oxygens_on_one_Si": 14, "O_O_bonds": 0}, "structure_from_the_learned_potentials": {"cell_angstrom": [10.5, 10.5, 28.0], "elements": "O O O O O O Si O Si Si Si O O O O O Si Si Si O O O O O O Si Si Si O O O Si O O O O Si O O O O Si O O O O Si Si O O Si Si O O Si O O O O O Si Si Si Si O O O Si O O O Si O O Hf O O Hf Hf Hf O O O Hf O O O O Hf O O O Hf O O Hf O O O O Hf O Hf O O Hf O O O O O O Hf Hf Hf O Hf Hf O O O Hf Hf O Hf O O O Hf O Hf O O O O O O O O Hf Hf O O Hf Al Al Li O Li O O O O Li Li O Li Li", "tags": "01000110010010111010110110011101111010000110111101110000110000011010101022221112112112212212212122211122122221112211111112221112121121212122221111111111111111", "positions_angstrom": [[2.609, 7.785, 8.479], [4.364, 6.673, 13.433], [5.663, 5.964, 8.696], [4.306, 8.141, 6.53], [8.296, 1.01, 6.367], [8.236, 8.52, 12.003], [9.545, 9.4, 12.244], [8.242, 5.737, 7.691], [5.286, 4.387, 8.629], [0.651, 5.665, 11.446], [10.488, 8.053, 6.644], [6.395, 3.799, 7.62], [5.214, 2.928, 12.783], [2.153, 3.563, 5.91], [5.343, 3.743, 10.114], [1.353, 9.616, 9.654], [2.074, 3.661, 15.591], [8.825, 5.439, 6.204], [1.265, 8.023, 9.326], [3.838, 4.085, 7.967], [5.326, 1.19, 10.643], [5.427, 2.067, 16.708], [0.274, 1.742, 6.2], [5.73, 7.935, 11.56], [5.812, 8.867, 14.083], [6.728, 1.001, 6.697], [0.624, 3.317, 6.445], [4.859, 8.063, 12.944], [7.68, 7.094, 9.948], [9.898, 10.429, 10.993], [6.477, 1.127, 8.325], [5.821, 0.16, 9.497], [1.442, 6.115, 12.852], [9.265, 10.415, 13.452], [6.346, 0.972, 14.672], [6.797, 8.0, 7.714], [0.582, 3.291, 9.581], [1.538, 8.068, 6.126], [9.853, 0.628, 8.395], [2.889, 5.972, 6.455], [6.051, 10.086, 6.273], [0.98, 7.424, 13.793], [1.166, 1.764, 9.848], [4.785, 4.361, 5.55], [3.734, 9.24, 12.58], [1.297, 4.397, 10.566], [2.762, 9.824, 13.752], [0.333, 0.362, 9.722], [9.567, 6.902, 5.906], [9.529, 3.149, 10.006], [5.43, 10.146, 14.995], [7.119, 8.301, 10.887], [9.976, 4.324, 5.875], [4.895, 9.647, 8.595], [7.15, 6.618, 8.508], [6.222, 2.207, 5.713], [0.123, 6.987, 15.093], [0.941, 6.979, 10.5], [7.487, 4.775, 5.441], [0.604, 3.731, 7.999], [3.409, 4.463, 6.433], [5.507, 8.925, 7.276], [6.265, 3.812, 6.0], [5.771, 2.677, 11.302], [2.092, 8.458, 14.357], [0.049, 7.833, 8.296], [0.14, 8.324, 12.713], [2.859, 7.511, 6.895], [9.659, 5.165, 11.828], [9.984, 9.557, 6.295], [5.787, 9.858, 16.593], [9.77, 0.587, 6.788], [8.867, 3.695, 20.544], [1.874, 8.946, 20.551], [7.117, 10.359, 21.03], [3.617, 1.3, 22.559], [0.124, 4.932, 18.856], [1.737, 8.893, 18.393], [2.027, 3.497, 18.472], [5.369, 2.447, 22.132], [2.064, 7.281, 17.344], [7.05, 10.184, 18.832], [3.622, 8.991, 22.51], [0.1, 0.896, 17.139], [5.819, 4.544, 16.573], [1.87, 6.224, 20.742], [7.12, 6.55, 22.554], [8.854, 10.131, 16.877], [7.119, 5.109, 21.028], [1.87, 3.696, 20.547], [9.665, 2.536, 12.971], [5.372, 3.693, 20.546], [3.618, 10.359, 21.033], [8.694, 2.255, 16.798], [8.869, 8.944, 20.548], [5.578, 3.091, 14.897], [0.12, 6.55, 22.556], [5.367, 0.972, 20.744], [7.119, 1.301, 22.554], [1.916, 2.359, 16.587], [9.381, 3.329, 15.097], [1.907, 4.808, 16.8], [8.868, 2.447, 22.13], [3.62, 3.742, 22.504], [3.619, 2.302, 18.581], [1.871, 7.695, 22.134], [1.869, 0.974, 20.743], [0.118, 1.302, 22.557], [3.621, 6.548, 22.555], [1.643, 10.207, 16.916], [9.269, 4.7, 16.665], [3.68, 4.833, 18.87], [0.119, 10.36, 21.032], [3.619, 5.109, 21.028], [8.791, 8.731, 18.417], [3.532, 3.75, 14.887], [5.289, 3.428, 18.356], [0.273, 6.266, 17.089], [10.464, 7.649, 18.535], [5.157, 7.174, 17.316], [3.818, 10.472, 14.879], [5.37, 7.696, 22.13], [1.869, 2.446, 22.132], [0.118, 8.992, 22.508], [6.91, 6.207, 17.323], [3.634, 9.669, 18.818], [7.225, 4.923, 18.834], [8.869, 0.971, 20.742], [5.43, 8.811, 18.4], [5.367, 8.944, 20.545], [7.128, 0.97, 17.211], [7.089, 2.375, 18.679], [5.37, 6.221, 20.74], [7.414, 2.706, 11.346], [7.116, 8.992, 22.504], [1.661, 0.411, 13.302], [7.119, 3.743, 22.506], [7.101, 7.638, 18.829], [0.116, 3.743, 22.503], [0.119, 5.111, 21.029], [8.87, 7.696, 22.133], [8.87, 6.223, 20.742], [0.013, 10.141, 18.914], [8.94, 3.575, 18.424], [9.001, 3.514, 11.657], [0.088, 1.108, 13.56], [3.521, 6.108, 17.341], [10.334, 1.504, 15.218], [8.041, 2.178, 9.415], [7.494, 3.48, 14.461], [0.798, 3.932, 14.659], [0.162, 2.382, 18.533], [7.002, 9.734, 10.104], [3.362, 5.234, 13.442], [3.272, 0.97, 17.019], [8.576, 7.287, 16.812], [9.129, 8.403, 15.377], [7.747, 1.342, 13.339]]}, "structure_after_r2SCAN": {"cell_angstrom": [10.5, 10.5, 28.0], "elements": "O O O O O O Si O Si Si Si O O O O O Si Si Si O O O O O O Si Si Si O O O Si O O O O Si O O O O Si O O O O Si Si O O Si Si O O Si O O O O O Si Si Si Si O O O Si O O O Si O O Hf O O Hf Hf Hf O O O Hf O O O O Hf O O O Hf O O Hf O O O O Hf O Hf O O Hf O O O O O O Hf Hf Hf O Hf Hf O O O Hf Hf O Hf O O O Hf O Hf O O O O O O O O Hf Hf O O Hf Al Al Li O Li O O O O Li Li O Li Li", "tags": "01000110010010111010110110011101111010000110111101110000110000011010101022221112112112212212212122211122122221112211111112221112121121212122221111111111111111", "positions_angstrom": [[2.609, 7.785, 8.479], [4.421, 6.844, 13.393], [5.663, 5.964, 8.696], [4.306, 8.141, 6.53], [8.296, 1.01, 6.367], [8.235, 8.568, 11.98], [9.543, 9.462, 12.171], [8.242, 5.737, 7.691], [5.286, 4.387, 8.629], [0.65, 5.668, 11.423], [10.488, 8.053, 6.644], [6.395, 3.799, 7.62], [5.132, 2.996, 12.666], [2.153, 3.563, 5.91], [5.298, 3.733, 10.082], [1.313, 9.615, 9.676], [2.036, 3.914, 15.308], [8.825, 5.439, 6.204], [1.264, 8.024, 9.322], [3.838, 4.085, 7.967], [5.304, 1.164, 10.624], [5.358, 2.327, 16.438], [0.274, 1.742, 6.2], [5.72, 7.983, 11.411], [5.842, 9.118, 13.819], [6.728, 1.001, 6.697], [0.624, 3.317, 6.445], [4.867, 8.21, 12.795], [7.719, 7.101, 9.928], [9.815, 10.535, 10.947], [6.477, 1.127, 8.325], [5.829, 0.149, 9.488], [1.478, 6.227, 12.764], [9.329, 10.412, 13.445], [6.424, 1.191, 14.484], [6.797, 8.0, 7.714], [0.556, 3.303, 9.578], [1.538, 8.068, 6.126], [9.853, 0.628, 8.395], [2.889, 5.972, 6.455], [6.051, 10.086, 6.273], [1.01, 7.597, 13.609], [1.144, 1.783, 9.838], [4.785, 4.361, 5.55], [3.72, 9.334, 12.344], [1.281, 4.368, 10.588], [2.773, 9.988, 13.504], [0.322, 0.383, 9.717], [9.567, 6.902, 5.906], [9.483, 3.209, 9.923], [5.45, 10.392, 14.734], [7.152, 8.328, 10.836], [9.976, 4.324, 5.875], [4.895, 9.647, 8.595], [7.15, 6.618, 8.508], [6.222, 2.207, 5.713], [0.071, 7.25, 14.862], [0.959, 6.916, 10.417], [7.487, 4.775, 5.441], [0.604, 3.731, 7.999], [3.409, 4.463, 6.433], [5.507, 8.925, 7.276], [6.265, 3.812, 6.0], [5.733, 2.665, 11.24], [2.114, 8.644, 14.163], [0.049, 7.833, 8.296], [0.226, 8.428, 12.438], [2.859, 7.511, 6.895], [9.638, 5.214, 11.787], [9.984, 9.557, 6.295], [5.753, 10.11, 16.328], [9.77, 0.587, 6.788], [8.82, 4.006, 20.24], [1.827, 9.257, 20.247], [7.071, 10.67, 20.725], [3.571, 1.611, 22.254], [0.071, 5.246, 18.562], [1.704, 9.172, 18.095], [2.0, 3.793, 18.181], [5.322, 2.758, 21.828], [2.03, 7.551, 17.074], [7.002, 10.469, 18.538], [3.576, 9.302, 22.205], [0.079, 1.175, 16.908], [5.792, 4.819, 16.294], [1.824, 6.535, 20.437], [7.073, 6.861, 22.25], [8.818, 10.422, 16.599], [7.072, 5.42, 20.724], [1.823, 4.007, 20.243], [9.604, 2.553, 12.771], [5.326, 4.004, 20.241], [3.572, 10.67, 20.729], [8.646, 2.539, 16.511], [8.822, 9.255, 20.244], [5.566, 3.38, 14.691], [0.074, 6.861, 22.252], [5.321, 1.283, 20.44], [7.073, 1.612, 22.25], [1.916, 2.632, 16.329], [9.35, 3.567, 14.835], [1.843, 5.085, 16.485], [8.822, 2.758, 21.825], [3.574, 4.053, 22.199], [3.583, 2.594, 18.335], [1.825, 8.006, 21.83], [1.823, 1.285, 20.439], [0.072, 1.613, 22.252], [3.574, 6.859, 22.25], [1.605, 10.476, 16.612], [9.24, 4.977, 16.363], [3.641, 5.136, 18.546], [0.073, 10.672, 20.728], [3.573, 5.42, 20.724], [8.735, 9.02, 18.126], [3.503, 4.02, 14.626], [5.246, 3.716, 18.086], [0.231, 6.548, 16.841], [10.418, 7.958, 18.243], [5.102, 7.462, 17.031], [3.845, 10.706, 14.559], [5.323, 8.007, 21.826], [1.823, 2.758, 21.828], [0.072, 9.303, 22.203], [6.862, 6.519, 17.03], [3.592, 9.973, 18.506], [7.176, 5.222, 18.533], [8.822, 1.282, 20.437], [5.376, 9.091, 18.119], [5.321, 9.255, 20.241], [7.095, 1.247, 16.92], [7.049, 2.663, 18.379], [5.323, 6.532, 20.435], [7.37, 2.702, 11.253], [7.07, 9.304, 22.2], [1.651, 0.544, 13.036], [7.073, 4.054, 22.202], [7.052, 7.918, 18.543], [0.07, 4.054, 22.199], [0.072, 5.422, 20.725], [8.823, 8.007, 21.828], [8.824, 6.534, 20.438], [-0.024, 10.436, 18.624], [8.89, 3.873, 18.127], [8.918, 3.595, 11.553], [0.088, 1.208, 13.401], [3.49, 6.396, 16.963], [10.341, 1.746, 15.001], [8.064, 2.088, 9.421], [7.482, 3.76, 14.143], [0.761, 4.121, 14.355], [0.118, 2.702, 18.248], [7.058, 9.755, 10.039], [3.351, 5.45, 13.27], [3.259, 1.243, 16.788], [8.518, 7.602, 16.516], [9.104, 8.815, 15.142], [7.796, 1.463, 13.158]]}, "run_times": ["melt and quench of 2 cells with the learned potential PET-MAD, 64 runs (158 atoms): 1,994 to 8,509 s each on 4 vCPUs (AMD EPYC, Intel Xeon).", "r²SCAN relaxation, 126 runs (158 atoms): 89 to 1,089 s each on 16 vCPUs (AMD EPYC, Intel Xeon).", "HSE06 single point, 4 runs (158 atoms): 384 to 628 s each on 16 vCPUs (AMD EPYC, Intel Xeon)."]}